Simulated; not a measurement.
{"fragment": "Co(Me-amd)", "formula": "CoC4H9N2", "abbreviations": {"Me-amd": "N,N'-dimethylacetamidinate, C4H9N2"}, "face": "CoAl(110)", "about": "Part of a network of reactions for the thermal atomic layer deposition of CoAl on itself. The slab was cut from the crystal at rev-vdW-DF2's lattice (a = 2.839 Å), and is 6.2 Å thick, with its lowest 50% of atoms held and Al and Co outermost. It's the face that NiAl and RhAl have lowest in rev-vdW-DF2, and its surface energy is 5% above that of CoAl's own lowest, (210), at the middle of the film's range of chemical potentials. In rev-vdW-DF2's tests of this slab with Cl, CO and an adatom, a finer k-mesh than the energies' moved an energy of adsorption by up to 0.02 eV (0.8%), a wider cell (where the site was the same) by 0.006 eV (0.3%), and more held layers by 0.04 eV (1.9%), where the percentages are of those energies' mean size. The clean slab has no moment in rev-vdW-DF2, but r²SCAN+rVV10 has a magnetic state that is 41 meV an atom lower, which isn't used.", "method": "Plane-wave PAW DFT. rev-vdW-DF2 made the structures and vibrations, from starts that learned potentials proposed, and r²SCAN+rVV10, optB88-vdW and RPBE are single points on those structures. optB88-vdW is close kin to rev-vdW-DF2, so their agreement shows little, and RPBE has no dispersion, so it binds large fragments too weakly. A star marks what is adsorbed. Each fragment is alone in its cell on a clean face, where a film that grows is crowded and rough. Energies are electronic, with no zero-point energy unless they say so. The slab is Al32Co32, with its lowest 32 atoms held, in a cell of 0.91 nm² by 25 Å, with a dipole correction. Its k-mesh is 2×2 shifted for structures and 3×3 shifted for energies, which are extrapolated from a Gaussian smearing of 0.2 eV. Each energy had a search for lower electronic states. rev-vdW-DF2's also tested for a magnet, and the other methods have spin only where it found one. Free molecules and solids were relaxed in rev-vdW-DF2 too, in cells and meshes of their own, and each method has one cutoff for them and the slab. Atoms count as bonded within 1.22 times the sum of their covalent radii plus 0.1 Å, and hollows of different stacking aren't told apart. Wavenumbers are with the slab held still, so by the reduced mass the stretch of a bond to one of its atoms is too low, by up to about half where that atom is much the lighter.", "search": "The learned potential PET-MAD relaxed 112 starts, which were made by docking it at random sites. It then tried 96 changes to the lowest. Another learned potential relaxed 144 more starts. DFT relaxed 5 of the proposed structures.", "known_errors": ["Against 9 binding energies of H, O and small molecules on Ru, Rh and Ir, derived from measurements, the mean absolute error was 0.33 eV (29% of the mean size) in rev-vdW-DF2, 0.49 (43%) in r²SCAN+rVV10, 0.33 (29%) in optB88-vdW and 0.29 (25%) in RPBE. In rev-vdW-DF2, all of them were too strong. RPBE's error is mostly that of NH₃ and two alkanes, which it binds too weakly or not at all. In rev-vdW-DF2, 7 differences between them of over 0.2 eV (0.61 on average) were 25% off, and 100% had the right sign. So rev-vdW-DF2 missed our pass mark (0.2 eV and 25%, with differences under 50% off and 85% right in sign). Trends between faces are barely tested. No measured case had a halogen, a precursor or a large ligand, or was on Mo or a compound.", "In all 26 whole reactions that were checked against tabulated enthalpies (of metal halides, carbonyls and RuO₄), all four methods put the way from the gaseous precursor to the film too far uphill, by a mean 1.6 to 1.9 eV a molecule (47% to 57% of the mean size). Their spread doesn't show this error, and how it's shared among the steps is unknown.", "A random 75 early fragments were searched again, about three times as hard and from another seed. In rev-vdW-DF2 that found a state over 0.1 eV lower (3% of a mean formation energy) in 6 of them, by at most 0.8 eV. The larger ones among them had had about 50 to 65 starts on PET-MAD, where later ones have 112."], "formation_energy_eV": {"reaction": "Co(solid) + 4 CH4(g) + 2 NH3(g) → Co(Me-amd)* + 6.5 H2(g)", "rev-vdW-DF2": 4.04, "optB88-vdW": 3.89, "RPBE": 5.98, "range": "2.09 eV, 45% of their mean size (0.15 eV without RPBE)", "signs": "agree"}, "in_rev-vdW-DF2": {"bonded": "Co to 2 Al and 2 Co; N to 1 Al and 1 Co", "bonds_to_the_slab_Å": {"Co1–Co(s)": [2.19, 2.31], "Co1–Al(s)": [2.41, 2.82], "N6–Al(s)": [2.04], "N6–Co(s)": [2.14]}, "own_bonds_Å": {"C2–N6": 1.48, "N6–C7": 1.4, "C7–C8": 1.51, "Co1–N12": 1.93, "C7–N12": 1.32, "N12–C13": 1.47}, "bader_charge_e": -0.8, "bader_charges_e": {"Co1": -0.06, "C2": 0.29, "N6": -1.26, "C7": 0.94, "C8": 0.01, "N12": -1.15, "C13": 0.31}, "work_function_eV": {"clean": 5.0, "with_it": 3.49}, "d_band_centre_of_the_bonded_atoms_when_clean_eV": -0.72, "moment_of_the_cell_μB": 3.83, "largest_move_of_a_slab_atom_Å": 0.2, "wavenumbers_cm-1": "72 86 109 128 144 161 163 188 217 237 252 271 307 345 361 430 522 531 622 791 939 988 1007 1058 1067 1080 1083 1125 1264 1338 1349 1377 1400 1407 1426 1433 1439 1453 1493 2648 2891 2904 2934 2971 2976 2984 3000 3054", "poses_and_their_eV_above_it_on_the_structures_mesh": [["Co to 2 Al and 2 Co; N to 1 Al", -0.02], ["Co to 2 Al and 2 Co; N to 1 Al and 1 Co", 0.0], ["Co to 2 Al and 2 Co", 0.19], ["Co to 2 Al and 2 Co; N to 1 Co (×2)", 0.2]], "structure_Å": "Co1 0.00 0.00 1.52; C2 4.58 0.62 2.36; H3 5.06 1.37 1.69; H4 5.34 -0.13 2.63; H5 4.29 1.19 3.27; N6 3.37 0.06 1.71; C7 2.67 -0.79 2.57; C8 3.45 -1.76 3.43; H9 2.99 -2.76 3.39; H10 3.47 -1.44 4.48; H11 4.48 -1.87 3.07; N12 1.36 -0.76 2.66; C13 0.69 -1.75 3.51; H14 -0.40 -1.57 3.49; H15 0.85 -2.78 3.14; H16 1.02 -1.69 4.56; Al(s) -2.03 1.27 0.04; Al(s) 1.27 -1.19 -0.15; Co(s) 0.41 1.27 -0.22; Co(s) -1.21 -1.06 -0.14; Al(s) 2.79 1.23 0.15; Co(s) 3.77 -1.05 -0.07"}, "notes_on_the_results": {"doubts": ["It has a moment, but r²SCAN+rVV10 would make the whole slab a magnet. So that method ran without spin, and its energy includes rev-vdW-DF2's change with spin, of -0.36 eV.", "The solid metal has r²SCAN+rVV10's own change with spin, which is larger than rev-vdW-DF2's. So no energy against it is given in that method where the surface takes rev-vdW-DF2's."]}, "run_times": ["a search for a fragment's poses with the learned potential PET-MAD (80 atoms): 652 s on 16 vCPUs (AMD EPYC).", "relaxations with a learned potential, and not DFT (80 atoms): 26 s on one shared H100.", "rev-vdW-DF2 relaxation of a slab, 6 runs (64 to 80 atoms): 17 to 1,328 s each on 16 vCPUs (AMD EPYC, Intel Xeon).", "rev-vdW-DF2 single point on a slab, with a search for lower electronic states, 5 runs (64 to 80 atoms): 11 to 646 s each on 16 vCPUs (AMD EPYC, Intel Xeon).", "r²SCAN+rVV10 single point on a slab, with a search for lower electronic states, 2 runs (64 to 80 atoms): 66 to 124 s each on 16 vCPUs (AMD EPYC).", "optB88-vdW single point on a slab, with a search for lower electronic states, 2 runs (64 to 80 atoms): 23 to 381 s each on 16 vCPUs (AMD EPYC).", "RPBE single point on a slab, with a search for lower electronic states, 2 runs (64 to 80 atoms): 18 to 455 s each on 16 vCPUs (AMD EPYC).", "rev-vdW-DF2 force constants of an adsorbate by finite differences in the DFT code, 3 runs (80 atoms): 401 to 565 s each on 16 vCPUs (AMD EPYC)."]}